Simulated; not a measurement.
{"formula": "Y4Al2O9", "space_group": "P2_1/c", "property": "point defect", "of": {"defect": "Y on Al's site", "site": ["Al", "4e", 0.3459, 0.6777, 0.886]}, "method": {"name": "r²SCAN supercell at one k-point, searched from several starting structures in PBEsol, corrected for its size, and set against HSE06's band edges", "program": "VASP 6.6.1, with our DFT code for the band edges and the permittivity, and pydefect 0.10.1 for the correction", "known_error": "This sort of defect wasn't checked systematically, but donors' levels deeper than 0.1 eV were 0.4 eV from measured ones on average, and anion vacancies' 0.6 eV, and localised holes were up to 0.8 eV too deep; formation energies were 0.5 eV off for Schottky and Frenkel pairs, nearly all in halides, and a like calculation of neutral oxygen vacancies was 0.8 eV off."}, "notes": ["The remaining notes are on the crystal's structure and ground state.", "The gap in r²SCAN is typically 20 to 30% too narrow, by our tests."], "caution": "Some of these results are doubtful; see the notes after them.", "values": {"host_band_gap_eV": 6.04, "stable_charges": [2, 1, 0, -1, -2], "transition_levels": [{"charges": "+2/+1", "above_valence_band_eV": null, "below_conduction_band_eV": null}, {"charges": "+1/0", "above_valence_band_eV": 1.29, "below_conduction_band_eV": 4.74, "kind": "hole localised at the defect"}, {"charges": "0/-1", "above_valence_band_eV": 5.69, "below_conduction_band_eV": 0.35}, {"charges": "-1/-2", "above_valence_band_eV": 5.78, "below_conduction_band_eV": 0.26}], "formation_energy_with_fermi_level_at_valence_band_top_eV": {"+2": 0.08, "+1": 0.44, "0": 1.73, "-1": 7.42, "-2": 13.2}, "formation_energy_with_fermi_level_in_mid_gap_eV": 1.73, "growth_for_these_energies": {"favours_the_defect": "most", "chemical_potentials_from_elements_at_0_K_eV": {"Y": -1.36, "Al": -0.19}, "in_equilibrium_with": ["the phases into which the crystal would decompose, in its place", "solid Y₂O₃ from the Materials Project", "solid YAlO₃ from the Materials Project"]}, "unpaired_electrons": {"+2": 0, "+1": 1, "0": 0, "-1": 1, "-2": 0}, "capture_of_a_carrier": {"charge_before": 1, "captures": "electron", "zero_phonon_line_eV": 4.75, "relaxation_energy_eV": 1.61, "mean_phonon_energy_meV": 57, "huang_rhys_factor": 28.4, "classical_barrier_to_nonradiative_capture_eV": 1.52, "emission_peak_if_radiative_eV": 3.13, "emission_width_at_300_K_eV": 0.8}}, "structure": {"cell": {"a": 7.373, "b": 10.47, "c": 11.136, "beta": 108.53}, "sites": [["Y", "4e", 0.0232, 0.0956, 0.3064], ["Y", "4e", 0.1624, 0.621, 0.5845], ["Y", "4e", 0.3394, 0.1272, 0.9382], ["Y", "4e", 0.476, 0.6098, 0.2146], ["Al", "4e", 0.217, 0.1798, 0.6277], ["Al", "4e", 0.3459, 0.6777, 0.886], ["O", "4e", 0.0738, 0.2349, 0.4807], ["O", "4e", 0.0777, 0.506, 0.3932], ["O", "4e", 0.2115, 0.0171, 0.653], ["O", "4e", 0.2107, 0.7366, 0.2526], ["O", "4e", 0.2309, 0.2387, 0.2687], ["O", "4e", 0.304, 0.5185, 0.8389], ["O", "4e", 0.3628, 0.731, 0.0378], ["O", "4e", 0.4334, 0.2391, 0.6163], ["O", "4e", 0.436, 0.5074, 0.608]], "relaxed_in": "r²SCAN", "starting_structure": "a measured one from the Crystallography Open Database"}, "ground_state": {"method": "r²SCAN", "program": "our DFT code", "energy_above_hull_meV_per_atom": 20, "magnetic_order": "none"}, "notes_on_the_results": {"notes": ["Charges from +2 to −2 were calculated, in a supercell of 120 atoms whose images lie 11.2 Å apart. There, at one mean-value k-point, away from Γ, VASP relaxed 19 defect structures with PBEsol, and then, with r²SCAN, the best at each charge that the defect held. A relaxation stops, often at its first step in the second functional, once it is predicted to gain under 4 meV more in the first or 8 meV in the second, and that gain is counted. One that runs out of steps may have up to 50 meV left. The size correction (after Kumagai and Oba) uses a static permittivity of 11.9 to 15.7 by axis. Of two sites it is on the one that is lowest at a charge of 0, by 0.25 eV in PBEsol. Its other charges were started only there, and on another site its levels may differ.", "Aligned by the mean electrostatic potential, HSE06's valence-band top lies 0.78 eV below r²SCAN's, and its conduction-band bottom 0.23 eV above r²SCAN's, whose gap is 5.03 eV with the supercell's settings. Unless it is said below, a deep level stays put while those edges move, so its depth changes by that edge's shift.", "The level (+2/+1) isn't settled, since if the localised hole comes out too deep, it comes out too near the valence band. The crossing (+2/0) doesn't depend on that, and lies 0.82 eV above the valence-band top. At the level (+1/0) the hole is localised on a pair of O that were 2.62 Å apart. Its energy is taken from the orbital that it empties, in the distorted cell with that orbital filled, since r²SCAN would spread it out, and moves with the valence-band top from r²SCAN to HSE06.", "At a charge of 0, it has 5 O at 2.08 to 2.43 Å, where Al had 4 O at 1.75 Å, and lies 0.7 Å off the site, and 2 O atoms have moved 0.6 to 0.8 Å off their sites. At a charge of −1, with one unpaired electron and 51% of the atoms' spin on two Y, it has 5 O at 2.11 to 2.51 Å, where Al had 4 O at 1.75 Å, and lies 0.6 Å off the site, and 3 O atoms have moved 0.6 to 0.8 Å off their sites. At a charge of +2, it has 5 O at 2.07 to 2.28 Å, where Al had 4 O at 1.75 Å, and lies 1.2 Å off the site, and one O atom has moved 1.6 Å off its site, and two O have formed a bond of 1.52 Å. At a charge of −2, it has 4 O at 2.09 to 2.24 Å, where Al had 4 O at 1.75 Å, and lies 0.4 Å off the site. At a charge of +1 the defect has the localised hole. It is shared by two O, which close from 2.62 to 2.28 Å and hold 40% and 36% of its orbital.", "These energies put the crystal 20 meV per atom above its competing phases of other formulas, which is within the functional's error, so it is taken as level with them, which narrows the chemical potentials' range or fixes them.", "At a charge of +1 the defect can capture an electron from the conduction-band bottom, which frees 4.75 eV. The atoms then move, by 4.2 amu^½ Å in mass-weighted distance, and give 1.61 eV to phonons, so the emission peaks at 3.13 eV. Of that relaxation, 0.36 eV is the correction for the cell's size, mostly for the ions' polarisation beyond it. The motion and its forces are only those within the cell. By the forces that set off that motion, the phonons' mean energy is 57 meV, and so the Huang–Rhys factor is 28. That makes the band 0.71 eV wide at half its height in the cold, and 0.80 eV at 300 K. The two states' parabolas cross 1.5 eV up, which is the classical barrier to capture without light. Any error in HSE06's gap passes into these energies. Stiff modes rule the phonons' mean energy, so the Huang–Rhys factor is a lower bound. The electron is taken from its band's edge, though by this method it first traps itself in this crystal, by perhaps 0.40 eV, which would lower the zero-phonon line by as much. In our tests in GaN, this method's emission peaks were 0.15 to 0.9 eV too low.", "That near the conduction-band bottom, and at so high a charge, (−1/−2) may not lie in the gap at all, given the error of the correction for the cell's size.", "By this method a hole also traps itself in the perfect crystal, by 0.98 eV, so no more than the rest of its depth binds it to the defect.", "These numbers aren't settled, and are only for information. Counted from the valence-band top, the runs put the level (+2/+1) at 0.36 eV.", "O₂ is taken as no richer than at 1000 K and 1 bar, and all else is at 0 K. The supercell's shape and volume were held, and the strain around this Y reaches its images, so the formation energies may be too high or too low.", "The charge +1 may not be stable, since its hole moves with a band edge that may lie far beyond HSE06's. By this method, the last electron at a charge of −1 and −2 is bound hardly more deeply, if at all, than one that traps itself in the perfect crystal, which gains perhaps 0.40 eV with its self-interaction avoided. So it may belong or pass to the host, and those charges may not be stable. The charge −1 is stable by only 0.04 eV, which is within this method's error, so it may not be stable at all. An electron that might trap itself beside it wasn't sought. This Y has its usual valence at a charge of 0, so at −2 the last electrons may be trapped on the host's atoms beside it. This Y has no valence electron left to give once the defect's charge is 0, so at +2 the further holes are on the host's atoms. Only the nearest neighbours are listed, so longer bonds may be left out. Where Y has a partly filled d shell, its levels are less sure, since r²SCAN misplaces such a shell. HSE06 often makes so wide a gap too narrow, by a few tenths of an eV or, in the widest, by over 2 eV, so levels may lie further from one edge or both than is given, and one just inside the true gap may be missed. The edges' error also passes into the formation energies of charged states, and of those with a shallow or localised carrier."]}, "run_times": {"this_property": ["Our DFT code, r²SCAN single point (60 atoms, 12 k-points): 19 s on 4 vCPUs (AMD EPYC 9R45).", "Our DFT code, HSE06 single point with band energies (60 atoms, 6 k-points, bands at 1 k-point): 3.1 min on 32 vCPUs (AMD EPYC).", "Our DFT code, r²SCAN single point with band energies (60 atoms, 24 k-points, bands at 4 k-points): 19 s on 16 vCPUs (AMD EPYC).", "Our DFT code, r²SCAN DFPT Γ-point phonons, permittivity and Born charges with their ground state (60 atoms, 12 k-points, further k-points of its own for the field's response): 4.7 min on 16 vCPUs (AMD EPYC).", "pydefect, finite-size charge corrections, 26 runs: 2 to 8 s each on 4 vCPUs, summing to 73 s.", "Its runs, timed or not, include those on the perfect crystal, and any on an element, but not those behind its hull of competing phases."]}}